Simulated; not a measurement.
{"material": "amorphous SiO₂/largely crystalline HfO₂ with an oxide layer of Sm", "family": "dipole layers between amorphous silica and largely crystalline hafnia", "design": {"dopant": "Sm", "codopant": null, "share": 50}, "added_cations_1e14_per_cm2": {"Sm": 7.26}, "method": "Learned potentials made this structure. NEP89 quenched the two films, and PET-MAD relaxed them, and then, with every mass set to 25 u, melted the middle of the stack at 5000 K, held it at 3200 K for 4.5 ps, cooled it to 1400 K in 9 ps and then to 100 K, and relaxed it. r²SCAN in our DFT code at 500 eV (PAW, Γ point, dipole correction) then relaxed it for up to 12 steps, towards 0.12 eV/Å. Atoms tagged 0 stayed where the potentials put them, and those tagged 2 moved as one body. The undoped stacks' and crystalline oxides' values were calculated beforehand in our DFT code, with the same PAW files. A threshold shift is the vacuum step of a blank, which is the same stack with a layer of HfO₂, less this stack's. The learned potential is poor for open 4f shells, so it melted Y in place of Sm, and only the DFT relaxation tells the two apart. There Sm is trivalent, with its 4f electrons held in the core, so their levels are left out of the gap.", "check_against_measurements": "This method missed its check: for six elements, differences between mean shifts were 0.32 V off, where 0.25 was allowed and predicting no change gives 0.44. That supports a large change's direction, and not its size. The other quantities are unchecked. No measured shift was compared for Sm.", "limits": "There is no silicon channel, gate metal or fixed charge, and the layer was put at the interface by hand. The potentials have no explicit long-range electrostatics. PET-MAD's energies favour large dipoles more than r²SCAN's do, so it probably exaggerates differences between layers. The slab's free faces can set its gap. The melt's height is fixed by an assumed volume for each oxide, which the added thickness mostly repeats.", "note": "This is one small glass. Its step scatters from glass to glass by 0.6 to 1.2 V, depending on the layer, so only the mean of many is a prediction. A state's shares are as our DFT code divides it among the atoms, and another division would give other shares.", "caution": "Some of these results are doubtful; see the notes after them.", "zero_of_the_shifts": "The blank only adds HfO₂ to HfO₂, which should shift nothing, yet its vacuum step lies 0.26 ± 0.05 V from that of the stack with no layer, for an unknown cause. So the zero of these shifts is unsure by about that much, and those from the blank were mostly more negative than the measured ones.", "threshold_shift_of_all_cells_V": {"mean": -0.612, "standard_error": 0.08, "cells": 127, "mean_from_the_stack_with_no_layer": -0.344}, "r2SCAN": {"vacuum_step_hafnia_less_silica_eV": -1.088, "slab_gap_eV": 4.185, "highest_filled_state_shares": {"O": 0.95, "Si": 0.0, "Hf": 0.05, "Sm": 0.0}, "lowest_empty_state_shares": {"O": 0.39, "Si": 0.0, "Hf": 0.57, "Sm": 0.04}, "threshold_shift_V": -0.538, "largest_force_left_eV_per_angstrom": 0.297, "dopants": {"Sm": {"effective_coordination_number": 5.46, "oxygen_bond_angstrom": 2.335, "share_of_its_oxygens_on_Si": 0.31, "share_of_its_oxygens_on_Hf": 0.81}}, "Si_O_Si_bridges": 42, "oxygens_on_one_Si": 12, "O_O_bonds": 0}, "structure_from_the_learned_potentials": {"cell_angstrom": [10.5, 10.5, 29.0], "elements": "O Si O O O O O O O O O O O Si Si Si O O Si Si O O O O Si Si O Si Si O Si O Si O O O O Si O Si Si O O O Si O O O O O Si O O O O O O O Si O Si O Si O O Si Si Si Si O O O O Hf O O O Hf O O O Hf O O Hf O O Hf Hf O O Hf O O O O Hf O O O O Hf Hf O Hf O Hf Hf O Hf O O O Hf O O Hf O O Hf O O O Hf Hf O Hf O O O O Hf Hf O O Hf O O O O O Hf O O O O O O O O O O Sm O O Sm Sm Sm Sm Sm O Sm O Sm", "tags": "10011000111011110011001000001110011011000111110101101001111000011100110012112122211122112221111112212122222121121222112122112111221221122111222111111111111111111111", "positions_angstrom": [[8.89, 3.159, 17.098], [8.002, 7.991, 5.94], [7.133, 3.147, 7.311], [8.182, 6.258, 9.174], [1.307, 6.133, 10.554], [8.863, 3.274, 5.403], [6.727, 7.056, 5.553], [1.797, 2.548, 8.39], [8.929, 8.4, 12.653], [1.765, 3.872, 11.939], [9.836, 5.861, 15.066], [3.029, 1.208, 6.476], [7.447, 10.151, 19.862], [5.47, 10.174, 13.534], [0.646, 4.774, 11.199], [9.259, 5.018, 13.792], [7.755, 9.486, 5.278], [6.931, 1.698, 5.054], [2.782, 2.752, 12.451], [1.376, 0.398, 10.97], [6.109, 5.636, 7.686], [7.339, 0.576, 7.414], [0.038, 3.871, 9.978], [2.779, 5.827, 8.292], [5.842, 5.8, 6.099], [6.678, 1.872, 8.181], [9.803, 2.257, 7.859], [6.895, 0.259, 5.856], [3.884, 9.41, 9.593], [4.295, 3.257, 11.959], [4.935, 4.641, 11.234], [10.271, 7.116, 8.071], [10.006, 3.238, 6.54], [2.207, 1.302, 12.044], [2.93, 2.738, 14.077], [5.298, 10.439, 5.858], [6.126, 4.507, 10.111], [6.457, 0.413, 10.858], [10.113, 4.796, 6.986], [2.876, 5.554, 6.692], [8.895, 7.682, 8.729], [6.804, 1.637, 9.807], [5.794, 0.764, 12.324], [7.736, 8.41, 16.177], [9.253, 9.339, 11.388], [9.058, 3.495, 14.363], [8.03, 8.326, 7.524], [3.687, 5.348, 10.566], [1.516, 6.285, 6.107], [0.26, 9.947, 11.704], [9.117, 2.418, 15.615], [4.183, 9.732, 8.023], [5.312, 9.867, 10.285], [0.881, 2.665, 5.891], [4.234, 6.1, 5.968], [9.303, 8.6, 9.956], [0.354, 1.275, 10.082], [2.564, 10.233, 10.104], [2.752, 6.38, 9.792], [3.01, 3.944, 6.498], [10.464, 6.344, 6.647], [6.355, 4.455, 5.284], [4.367, 0.51, 7.061], [6.124, 7.058, 10.314], [0.121, 8.635, 15.88], [6.584, 5.903, 9.272], [2.219, 2.569, 6.81], [7.271, 3.165, 5.698], [0.34, 2.536, 9.1], [3.372, 7.88, 9.843], [9.401, 7.14, 5.641], [5.075, 1.674, 7.964], [5.733, 8.038, 18.168], [9.271, 10.11, 23.518], [6.088, 2.488, 18.143], [9.2, 4.592, 19.584], [5.77, 8.647, 22.125], [7.56, 3.873, 18.726], [2.271, 0.87, 21.938], [2.271, 3.395, 22.126], [7.521, 0.904, 23.894], [7.514, 9.013, 18.162], [3.899, 2.521, 16.82], [7.525, 7.315, 20.19], [7.52, 7.528, 22.414], [4.019, 6.154, 23.886], [2.756, 5.884, 14.432], [2.047, 2.104, 15.876], [2.271, 10.112, 23.519], [4.022, 8.962, 23.946], [9.269, 0.864, 21.935], [5.842, 0.974, 19.664], [7.633, 2.195, 20.176], [9.242, 0.173, 17.872], [0.107, 2.234, 20.132], [7.832, 5.766, 13.6], [5.976, 1.766, 16.204], [4.021, 0.904, 23.89], [2.271, 8.645, 22.127], [3.967, 7.54, 20.347], [5.771, 6.121, 21.933], [5.66, 6.532, 19.55], [4.02, 2.279, 22.419], [9.27, 3.39, 22.13], [5.771, 4.863, 23.515], [7.518, 3.714, 23.945], [4.019, 7.53, 22.416], [2.368, 9.556, 20.215], [7.52, 8.962, 23.941], [3.854, 7.509, 14.421], [4.355, 2.313, 20.214], [0.522, 3.711, 23.945], [5.903, 4.512, 19.666], [5.772, 10.113, 23.518], [9.272, 8.641, 22.127], [0.518, 6.152, 23.895], [9.306, 0.776, 19.859], [0.583, 7.403, 20.408], [9.274, 6.114, 21.934], [9.414, 6.604, 19.63], [2.265, 6.118, 21.936], [4.021, 3.713, 23.944], [9.364, 8.171, 18.377], [0.457, 9.572, 17.591], [0.52, 7.525, 22.42], [5.468, 6.573, 14.961], [4.196, 3.628, 18.667], [7.905, 1.284, 15.428], [0.521, 8.961, 23.946], [7.52, 6.155, 23.886], [4.343, 9.027, 13.156], [2.27, 4.862, 23.518], [7.52, 2.277, 22.42], [4.14, 5.68, 18.352], [3.02, 8.124, 16.001], [0.521, 2.276, 22.419], [5.77, 3.396, 22.124], [6.155, 3.625, 15.523], [2.159, 8.536, 18.497], [0.563, 10.16, 19.754], [5.773, 0.87, 21.937], [9.271, 4.862, 23.518], [0.518, 0.902, 23.89], [5.045, 0.481, 14.898], [5.343, 5.479, 12.559], [6.786, 9.244, 13.719], [10.062, 5.091, 12.368], [6.025, 0.088, 17.618], [0.529, 5.944, 18.163], [7.403, 5.752, 17.952], [0.019, 1.591, 15.463], [1.403, 3.799, 16.496], [7.456, 6.262, 15.874], [1.974, 0.389, 17.026], [2.362, 4.029, 19.31], [8.81, 9.554, 14.774], [4.044, 9.415, 17.452], [4.576, 4.44, 14.38], [6.799, 7.299, 12.408], [2.31, 6.226, 19.555], [7.947, 10.324, 11.196], [1.146, 6.402, 16.064], [4.048, 10.303, 19.52], [0.395, 3.68, 18.479]]}, "structure_after_r2SCAN": {"cell_angstrom": [10.5, 10.5, 29.0], "elements": "O Si O O O O O O O O O O O Si Si Si O O Si Si O O O O Si Si O Si Si O Si O Si O O O O Si O Si Si O O O Si O O O O O Si O O O O O O O Si O Si O Si O O Si Si Si Si O O O O Hf O O O Hf O O O Hf O O Hf O O Hf Hf O O Hf O O O O Hf O O O O Hf Hf O Hf O Hf Hf O Hf O O O Hf O O Hf O O Hf O O O Hf Hf O Hf O O O O Hf Hf O O Hf O O O O O Hf O O O O O O O O O O Sm O O Sm Sm Sm Sm Sm O Sm O Sm", "tags": "10011000111011110011001000001110011011000111110101101001111000011100110012112122211122112221111112212122222121121222112122112111221221122111222111111111111111111111", "positions_angstrom": [[9.319, 3.253, 16.814], [8.002, 7.991, 5.94], [7.133, 3.147, 7.311], [8.187, 6.294, 9.232], [1.406, 6.19, 10.509], [8.863, 3.274, 5.403], [6.727, 7.056, 5.553], [1.797, 2.548, 8.39], [8.944, 8.333, 12.483], [1.82, 3.902, 11.875], [9.809, 6.005, 14.883], [3.029, 1.208, 6.476], [7.988, 10.307, 19.588], [5.583, 10.339, 13.447], [0.739, 4.832, 11.113], [9.337, 5.114, 13.6], [7.755, 9.486, 5.278], [6.931, 1.698, 5.054], [2.895, 2.747, 12.17], [1.351, 0.418, 10.955], [6.109, 5.636, 7.686], [7.339, 0.576, 7.414], [0.083, 3.913, 9.928], [2.779, 5.827, 8.292], [5.842, 5.8, 6.099], [6.678, 1.872, 8.181], [9.803, 2.257, 7.859], [6.895, 0.259, 5.856], [3.897, 9.468, 9.602], [4.206, 3.009, 11.255], [4.961, 4.465, 11.098], [10.271, 7.116, 8.071], [10.006, 3.238, 6.54], [2.137, 1.321, 12.042], [3.332, 2.784, 13.738], [5.298, 10.439, 5.858], [6.197, 4.498, 10.02], [6.498, 0.501, 10.83], [10.113, 4.796, 6.986], [2.876, 5.554, 6.692], [8.895, 7.682, 8.729], [6.87, 1.702, 9.785], [5.941, 0.967, 12.297], [8.187, 8.57, 15.913], [9.26, 9.344, 11.283], [9.414, 3.567, 14.084], [8.03, 8.326, 7.524], [3.827, 5.456, 10.571], [1.516, 6.285, 6.107], [0.232, 9.981, 11.725], [9.496, 2.53, 15.335], [4.183, 9.732, 8.023], [5.311, 9.983, 10.292], [0.881, 2.665, 5.891], [4.234, 6.1, 5.968], [9.396, 8.705, 9.828], [0.325, 1.284, 10.065], [2.544, 10.257, 10.094], [2.853, 6.417, 9.778], [3.01, 3.944, 6.498], [10.464, 6.344, 6.647], [6.355, 4.455, 5.284], [4.367, 0.51, 7.061], [6.063, 7.092, 10.216], [0.514, 8.906, 15.515], [6.584, 5.914, 9.245], [2.219, 2.569, 6.81], [7.271, 3.165, 5.698], [0.34, 2.551, 9.09], [3.417, 7.934, 9.848], [9.401, 7.14, 5.641], [5.075, 1.674, 7.964], [6.3, 8.115, 17.744], [9.828, 10.282, 23.169], [6.56, 2.624, 17.864], [9.714, 4.695, 19.298], [6.328, 8.818, 21.776], [8.083, 3.999, 18.435], [2.828, 1.041, 21.589], [2.829, 3.566, 21.777], [8.079, 1.075, 23.545], [8.062, 9.162, 17.885], [4.336, 2.749, 16.449], [8.059, 7.544, 19.838], [8.077, 7.699, 22.065], [4.577, 6.326, 23.536], [2.738, 6.129, 14.084], [2.424, 2.145, 15.486], [2.829, 10.283, 23.17], [4.58, 9.134, 23.596], [9.826, 1.035, 21.586], [6.361, 1.101, 19.365], [8.171, 2.357, 19.838], [9.717, 0.328, 17.559], [0.674, 2.358, 19.844], [7.856, 5.705, 13.41], [6.38, 1.986, 15.956], [4.579, 1.076, 23.54], [2.829, 8.816, 21.778], [4.584, 7.697, 19.98], [6.329, 6.292, 21.584], [6.251, 6.669, 19.214], [4.578, 2.451, 22.07], [9.828, 3.561, 21.78], [6.328, 5.035, 23.166], [8.075, 3.885, 23.595], [4.577, 7.702, 22.067], [2.885, 9.779, 19.881], [8.077, 9.133, 23.592], [3.831, 7.742, 14.025], [4.882, 2.462, 19.896], [1.08, 3.882, 23.595], [6.409, 4.658, 19.36], [6.329, 10.284, 23.169], [9.83, 8.812, 21.777], [1.076, 6.324, 23.545], [9.823, 0.933, 19.549], [1.083, 7.568, 20.059], [9.832, 6.285, 21.584], [9.925, 6.714, 19.294], [2.823, 6.29, 21.586], [4.579, 3.885, 23.595], [9.929, 8.307, 18.019], [0.926, 9.735, 17.284], [1.078, 7.696, 22.07], [5.51, 6.875, 14.484], [4.746, 3.778, 18.332], [8.244, 1.46, 15.127], [1.079, 9.132, 23.597], [8.078, 6.326, 23.537], [4.343, 9.381, 12.967], [2.828, 5.034, 23.168], [8.077, 2.448, 22.071], [4.774, 5.794, 17.847], [3.242, 8.295, 15.708], [1.079, 2.447, 22.069], [6.328, 3.568, 21.775], [6.54, 3.935, 15.475], [2.66, 8.739, 18.186], [1.065, 10.33, 19.42], [6.331, 1.042, 21.588], [9.828, 5.033, 23.169], [1.076, 1.073, 23.541], [5.234, 0.585, 14.878], [5.364, 5.021, 12.541], [6.842, 9.354, 13.608], [10.152, 5.281, 12.211], [6.608, 0.258, 17.341], [0.955, 6.047, 17.866], [7.988, 5.933, 17.784], [0.394, 1.697, 15.178], [1.926, 3.906, 16.031], [7.491, 6.434, 15.686], [2.412, 0.588, 16.767], [2.931, 4.194, 18.946], [9.136, 9.758, 14.427], [4.587, 9.574, 17.025], [4.546, 4.61, 14.611], [6.767, 7.283, 12.332], [2.862, 6.425, 19.161], [7.964, 10.33, 11.134], [1.216, 6.666, 15.715], [4.577, 10.476, 19.165], [0.933, 3.756, 18.119]]}, "notes_on_the_results": {"known_limit": "Where our DFT code holds a lanthanide's 4f shell in the core, it uses pslibrary's PAW files with an added f projector. That projector was set by agreement with VASP, so a repeat in VASP isn't wholly independent. "}, "run_times": ["melt and quench of 2 cells with the learned potential PET-MAD, 64 runs (164 atoms): 2,172 to 5,386 s each on 4 vCPUs (AMD EPYC, Intel Xeon).", "r²SCAN relaxation in our DFT code, 128 runs (164 atoms): 154 to 1,190 s each on 16 vCPUs (AMD EPYC, Intel Xeon).", "HSE06 single point in our DFT code, 4 runs (164 atoms): 457 to 624 s each on 16 vCPUs (AMD EPYC)."]}